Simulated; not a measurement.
{"formula": "ZnGa2S4", "space_group": "I-4", "property": "the band gap in LAK, TASK, mTASK or HLE17, semilocal stand-ins for a hybrid", "method": {"name": "a meta-GGA made for gaps, starting from the crystal as relaxed in r²SCAN", "program": "VASP 6.6.1", "settings": {"functional": "mTASK"}, "run_in": "mTASK", "in_general": "Each meta-GGA is self-consistent on the ground state's structure and magnetic order, without spin–orbit coupling. Against measured gaps, our mean signed errors for s–p semiconductors and for insulators over 4.5 eV were: TASK +0.1 and −0.5 eV, mTASK +0.4 and +0.5, LAK −0.2 and −2.4, HLE17 −0.3 and −1.7, and r²SCAN −0.6 and −2.5. All were low for oxides with empty d shells, and TASK averaged −0.7 in oxides and fluorides. VASP gives the levels, and our own scripts find the band edges. Any check in GPAW calls Libxc through a wrapper of our own for LAK and HLE17, and makes some of its PAW files afresh."}, "values": {"band_gap_in_mTASK_in_eV": 4.13, "excess_of_the_least_direct_gap_over_the_band_gap_in_mTASK_in_eV": 0}, "structure": {"cell": {"a": 5.311, "c": 10.399}, "sites": [["Zn", "2a", 0, 0, 0], ["Ga", "2b", 0, 0, 0.5], ["Ga", "2c", 0, 0.5, 0.25], ["S", "8g", 0.241, 0.2503, 0.6301]], "relaxed_in": "r²SCAN", "starting_structure": "a calculated one from the Materials Project"}, "notes_on_the_results": {"notes": ["Band gap in mTASK, by VASP, on the structure that r²SCAN gave: 4.13 eV, direct, at Γ.", "Band gap in r²SCAN itself, by our DFT code in the ground state: 2.93 eV, direct, at Γ."]}, "run_times": {"this_calculation": ["VASP, mTASK ground state and band-edge search (7 atoms, 75 k-points): 2.1 min on 16 vCPUs (AMD EPYC)."]}}